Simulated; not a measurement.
{"formula": "K2ThNpO6", "space_group": "Fm-3m", "property": "refractive index and optical absorption", "method": {"name": "r²SCAN by independent particles, moved to HSE06's gap, without excitons, local fields, phonons or spin–orbit coupling", "program": "dft", "known_error": "We have no test on magnets, and in our tests on 54 other crystals with direct gaps over 1.2 eV, it missed the refractive index measured below the gap by 3% on average."}, "notes": ["In a magnet one shift for all transitions is crude, and those within an ion's own shell, which colour many such crystals, are missing. With Np, spin–orbit coupling could lower the edge by anything from almost nothing to about 1.2 eV, and no value from this spectrum is corrected for that. If p, d or f levels of Np form a band edge, spin–orbit coupling mixes them, which can brighten a weak or forbidden transition, though not one that parity forbids. r²SCAN misplaces the f levels of Np, so the transitions from or to them are unreliable.", "Spin–orbit coupling, which is left out, splits a partly filled f shell, and may change the gap and this spectrum markedly.", "The onsets share the error of HSE06's gap. We have no test on such magnets, and in our tests on four magnetic dioxides of actinides HSE06 missed the measured gap by 0.3 eV on average.", "The remaining notes are on the crystal's structure and ground state.", "A partly filled 5f shell has several states in r²SCAN, and a calculation can end in one that is up to 0.1 eV per atom above the lowest, with another gap and another ranking of the magnetic orders.", "The ground state's moments on neptunium are the spins alone, without the orbital moments that spin–orbit coupling brings. The real moments on neptunium, and their order, may be quite different, or they may vanish.", "r²SCAN puts the filled 5f levels of neptunium too high and the empty ones too low, so the real gap may be much wider than r²SCAN's, as it was by 1.5 to 2 eV in our tests of three dioxides.", "With spin–orbit coupling a gap in r²SCAN is usually too narrow, so it needn't be nearer the real one than the gap without.", "r²SCAN can choose the wrong magnetic order, or give one to a crystal that really has none."], "caution": "Some of these results are doubtful; see the notes after them.", "structure": {"cell": {"a": 8.729}, "sites": [["K", "8c", 0.25, 0.25, 0.25], ["Th", "4a", 0, 0, 0], ["Np", "4b", 0.5, 0.5, 0.5], ["O", "24e", 0.2629, 0, 0]], "relaxed_in": "r²SCAN", "starting_structure": "a calculated one from the Alexandria database"}, "values": {"refractive_index_at_long_wavelengths": 1.98, "electronic_permittivity": 3.91, "refractive_index_at_589_nm": 2.03, "abbe_number": 26, "onset_of_direct_absorption_at_1_per_μm_eV": 4.65, "onset_above_band_gap_eV": 0.75, "onset_of_direct_absorption_at_10_per_μm_eV": 4.86, "direct_absorption_at_589_nm_per_μm": 0, "efficiency_of_an_ideal_solar_cell_0.5_μm_thick_by_direct_absorption_percent": 0.0}, "ground_state": {"method": "r²SCAN", "program": "dft", "energy_above_hull_meV_per_atom": 69, "magnetic_order": "antiferromagnetic"}, "notes_on_the_results": {"notes": ["Every transition is moved up by 1.68 eV, which makes the least direct gap 3.90 eV, as in HSE06. That is also its band gap.", "The transition across r²SCAN's least direct gap is forbidden or nearly so: its Kane energy 2|p|²/m is under 0.01 eV. The first transition at that point whose mean Kane energy is 1 eV or more lies 1.25 eV higher.", "Direct absorption that is under 1 per μm, but can still matter in a thick piece, begins at the least direct gap of 3.90 eV.", "The polarisations' onsets lie close together: their spread, from where one reaches 1 per μm to where all do, is 0.01 eV.", "Up to 11 eV, the mean ε₂, smoothed by 0.1 eV, has peaks of 4.4 at 5.1 eV, 3.9 at 6.7 eV, 4.4 at 7.2 eV and 5.3 at 9.4 eV.", "The order of its spins splits polarisations that the given structure makes alike, so the spread of the onsets is unsure, and the birefringence may owe something to that order."]}, "run_times": {"this_property": ["HSE06 single point with band energies, 2 runs (20 atoms, 25 k-points, bands at 4 k-points, spin-polarised): 3.4 to 7.3 min each on 16 vCPUs (Intel Xeon).", "PBEsol+U single point, 2 runs (20 atoms, 16 k-points, spin-polarised): 13 to 17 s each on 4 vCPUs (Intel Xeon).", "PBEsol+U search for the lowest filling of the orbitals (20 atoms, 16 k-points, spin-polarised, light settings): 60 s on 4 vCPUs (Intel Xeon).", "r²SCAN single point with independent-particle optics, 2 runs (20 atoms, 108 k-points, spin-polarised): 29 s (1 k-point for the optics, 79 empty bands) and 7.7 min (116 empty bands, k·p interpolation between the k-points) on 16 vCPUs (Intel Xeon).", "Together these used 5.1 vCPU-hours."]}}